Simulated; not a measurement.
{"formula": "CeIrSi3", "space_group": "I4mm", "property": "magnetic moments under pressure", "method": {"name": "r²SCAN, from cells of slightly less and more volume with the shape and atoms relaxed, at 0 K", "program": "dft", "known_error": "In our tests of r²SCAN on three strongly magnetic metals, the net moment's fall with pressure was within 12% of the measured one in two of them, but three times too small in YFe₂, and in 29 crystals whose d ln m/d ln V was 1 or more, another meta-GGA found no magnetic order in half, and typically differed by a factor of two in the rest."}, "notes": ["The values leave out spin–orbit coupling.", "The remaining notes are on the crystal's structure and ground state.", "r²SCAN leaves the 4f electron of trivalent Ce at the Fermi level, which can make an insulator a metal. A partly filled 4f shell has several states in r²SCAN, and a calculation can end in one that is up to 0.1 eV per atom above the lowest.", "r²SCAN can give a metal moments that are too large, or that the real one lacks, and can choose the wrong order."], "structure": {"cell": {"a": 4.238, "c": 9.822}, "sites": [["Ce", "2a", 0, 0, 0], ["Ir", "2a", 0, 0, 0.3423], ["Si", "2a", 0, 0, 0.5828], ["Si", "4b", 0, 0.5, 0.2335]], "relaxed_in": "r²SCAN", "starting_structure": "a calculated one from the Materials Project"}, "values": {"log_moment_slope_with_log_volume": 1.31, "hydrostatic_bulk_modulus_GPa": 129}, "ground_state": {"method": "r²SCAN", "program": "dft", "energy_above_hull_meV_per_atom": 0, "magnetic_order": "antiferromagnetic"}, "notes_on_the_results": {"notes": ["With 2% less and more volume (steps of 0.02 in ln V), and the shape and atoms relaxed, in the same magnetic order, the pressure changes by +2.69 and −2.47 GPa, which is a bulk modulus of 129 GPa. Each 1% of volume changes a by 0.36% and c by 0.28%.", "The integral of the spin density's size, which is 0.19 μB per atom, changes by −2.73% when squeezed and by +2.50% when stretched, so d ln m/d ln V is 1.31."]}, "run_times": {"this_property": ["r²SCAN relaxation in a fixed cell, 6 runs (10 atoms, 540 k-points, spin-polarised): from 3.0 min (2 steps) to 6.1 min (6 steps) on 16 vCPUs (AMD EPYC), summing to 27 min.", "r²SCAN relaxation in a fixed cell (10 atoms, 540 k-points, spin-polarised, 2 steps): 5.5 min on 32 vCPUs (AMD EPYC).", "r²SCAN relaxation in a fixed cell, with its SCF unconverged (10 atoms, 540 k-points, spin-polarised): 4.6 min on 16 vCPUs (AMD EPYC).", "Together these used 11 vCPU-hours."]}}